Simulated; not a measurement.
{"what": "the Al 2p, N 1s and O 1s XPS lines at a defect", "defect": "Al in place of Ti", "place": "in the electrode's outer plane at interface 1", "stack": "monoclinic HfO₂(010) between TiN(001) electrodes with 3.7 more O per nm²", "series": ["XPS lines: The electrode's outermost Ti site at interface 1, in a stack of monoclinic HfO₂(010) between TiN(001) electrodes with 3.7 more O per nm², by what takes it"], "model": "The clean cell has 296 atoms and an area of 107 Å², with sides of 10.6 and 10.7 Å. It repeats the electrode and the oxide with no vacuum, so it's a shorted capacitor with two interfaces, whose outer planes of metal are 21.8 Å apart. The electrode is 5 atomic planes of rock-salt TiN(001). It's strained by +2.5% and −3.0% in the plane, to fit the oxide, which has r²SCAN's lattice. The oxide has 4 O atoms beyond its formula for each interface. From interface 1 to 2, its planes of 8 cations have 12, 16, 16, 16, 16, 16, 16 and 12 O atoms before, between and after them. The learned potential PET-MAD annealed its faces from 2200 K, with springs that kept the electrode whole and the layers from mixing. r²SCAN took the lowest of 3 such stacks, tried 14 local disturbances on it (none of the last round lowered it by over 0.06 eV), and relaxed its atoms and period. It is one model, and a real interface has many structures. ", "method": "XPS binding energies by ΔSCF in VASP 6.6.1, with plane waves to 420 eV and PAW potentials, in the meta-GGA r²SCAN, the meta-GGA LAK and the GGA PBEsol, each self-consistent. A binding energy is the total energy with one core electron taken from one atom, less the ground state's, with the atoms held. The valence electrons relax about the hole. The hole is spherical and has no spin, and the other core electrons are frozen, so there are no multiplets, spin–orbit splittings, satellites or widths. The structures were relaxed beforehand in our DFT code's r²SCAN. The runs have the one k-point (¼, ¼, 0), 0.2 eV of Gaussian smearing and no spin. The electron goes to the Fermi level, so the cell stays neutral. The hole's periodic images are removed by this study's own model of a Gaussian charge between grounded plates, with the oxide's calculated optical permittivity. The metal's electrons screen the hole, partly on its own atom, whose gain is counted in the bands within about 1 eV of the Fermi level. Holes are made only in the metal and within about 5.5 Å of it, since in so small a cell a further one and its images can pull the oxide's conduction band down to the Fermi level. The defect has the lowest form that a search found near its site, from starts that were built by rule or proposed by learned potentials. It's named as it was built, and its bonds show what it became. Only a few of the added and near atoms have a hole. Most near ones were picked for a bond to an added atom or for the largest change of their potential in our DFT code, so they aren't typical. The Fermi level sets its charge. Its own images are removed by that model too, with the static permittivity and a charge that is fitted to the far atoms' levels. The PAW files are Al_GW, Hf_sv_GW, N, O and Ti_sv. Where mixing didn't settle, a run went on by direct minimisation, and any error from FEXCP is that first try's.", "known_errors": "Against measurements, this study's HSE06 values (r²SCAN's at metals) were off on average by 0.32 eV (28.4%) in 55 shifts of atoms at interfaces or defects (with the right sign in 50 of the 51 of 0.3 eV or more), 0.33 eV (12.1%) in 16 shifts between layers (with the right sign in 16 of the 16 of 0.3 eV or more) and 0.42 eV (42% of a typical shift of 1 eV) in 38 lines counted from another element's or from a metal's Fermi level. Our marks are 25% with nine right signs in ten for each of the first two groups, and 0.5 eV for the third. By those, the first misses. Without GeO₂'s values, whose miss led us to change Ge's PAW file, the first group was 0.29 eV (26.6%) off, and the first misses. 49 more measured values have no calculated one. A measured peak's assignment to a bonding is itself often inferred, and some were measured on another shell, as Ga's and Ge's 3d. Of the shifts in the first two groups, O's 12 were 0.50 eV (32.1%) off. As a test of the frozen core, HSE06's shifts between gas molecules were set against all-electron ΔSCF in PySCF: Al 2p was, on average over 2 shifts, 0.15 eV (12%) off; N 1s was, on average over 5 shifts, 0.07 eV (2%) off; O 1s was, on average over 15 shifts, 0.02 eV (1%) off. The oxide's binding energies include this model's interface dipole, and are probably too high: against 18 measurements, such stacks' barriers for electrons in our DFT code's HSE06 were 0.8 eV off on average (25%) with oxidised interfaces and 1.3 eV (42%) with stoichiometric ones, mostly too low. In r²SCAN, in two stacks on Ru, a 4 × 4 mesh of k-points lowered the metal's line by 0.12 to 0.13 eV, which can be most of a metal atom's shift, and six of the oxide's by up to 0.06 eV (6% of a shift of 1 eV). In four stacks, twice the area moved eight of the oxide's lines by −0.07 to +0.12 eV. It raised most those whose hole draws part of an electron into the oxide, as happens where the barrier is low. ", "conventions": "A shift is positive where the binding energy is higher, and counts from a layer's mean line in the clean stack: N 1s from that of the electrode and O 1s from that of the monoclinic HfO₂(010). A mean line is that of the layer's regular inner atoms, with their mean initial state and the mean screening of up to three of them. In the oxide they are those 3 to 5.5 Å from the metal, which screens them more than it would a thick film, and so unevenly that this zero is uncertain by a few tenths of an eV. A shift's initial-state part is that of the core's Kohn–Sham level in the ground state, and its final-state part is the rest, which comes from how the hole is screened. Each binding energy is calculated as a difference from the same line in a gas, and put on an absolute scale by the measured Al 2p at 79.33 eV in Al(C₅H₇O₂)₃ (as given in Schaaf, Lawrence Berkeley Laboratory preprint LBL-4176, 1975, on an old scale that is probably about 0.2 eV low), N 1s at 405.56 eV in NH₃ (as given in Huang, J. Chem. Theory Comput., 20, 7990, 2024) and O 1s at 539.9 eV in H₂O (as given in Huang, J. Chem. Theory Comput., 20, 7990, 2024). A shift uses no measured value. Bader charges are our DFT code's, in r²SCAN, without the hole. Atoms keep their numbers in the clean stack. A depth counts from the plane that divides two layers, which an interface's own atoms can lie on either side of. Added atoms follow the last. A change is an atom's binding energy with the defect, less its own in the clean stack. Places in Å count from the defect's centre, with z across the layers.", "mean_lines_of_the_clean_stack": [{"line": "N 1s", "layer": "electrode", "inner_atoms": 12, "of_which_a_hole_counts_in_the_mean": 1, "shift_eV": "the zero", "N 1s binding energy from the Fermi level, eV": {"r²SCAN": 397.16, "LAK": 397.1, "PBEsol": 397.37}, "standard_deviation_of_their_initial_state_shifts_in_PBEsol_eV": 0.01}, {"line": "O 1s", "layer": "monoclinic HfO₂(010)", "inner_atoms": 32, "of_which_a_hole_counts_in_the_mean": 3, "shift_eV": "the zero", "O 1s binding energy from the Fermi level, eV": {"r²SCAN": 530.87, "LAK": 530.89, "PBEsol": 530.91}, "standard_deviation_of_their_initial_state_shifts_in_PBEsol_eV": 0.19, "part of the line that is screening by the other layers, in the continuum model, eV": -0.27}], "the_same_atoms_in_the_clean_stack": [{"atom": "N88", "place": "2.1 Å into the electrode from the electrode's outer plane at interface 1", "bonds_angstrom": {"Ti92": 2.094, "Ti87": 2.098, "Ti95": 2.126, "Ti91": 2.13, "Ti70": 2.134, "Ti118": 2.154}, "bader_charge": -1.81, "N 1s shift, eV": {"r²SCAN": -0.01, "LAK": -0.01, "PBEsol": 0.0}, "parts_of_PBEsol's_shift_eV": {"initial_state": -0.03, "final_state": 0.03}, "N 1s binding energy from the Fermi level, eV": {"r²SCAN": 397.15, "LAK": 397.08, "PBEsol": 397.38}}, {"atom": "O123", "place": "2.0 Å into the monoclinic HfO₂(010) from the electrode's outer plane at interface 1", "bonds_angstrom": {"Ti118": 1.978, "Hf130": 2.046, "Hf135": 2.204}, "bond_angles_degrees": [104, 112, 139], "bader_charge": -1.32, "O 1s shift, eV": {"r²SCAN": -0.47, "LAK": -0.45, "PBEsol": -0.47}, "parts_of_PBEsol's_shift_eV": {"initial_state": 0.02, "final_state": -0.49}, "O 1s binding energy from the Fermi level, eV": {"r²SCAN": 530.4, "LAK": 530.44, "PBEsol": 530.44}, "its_gain_of_electrons_with_the_hole_in_r²SCAN": 0.0}], "with_the_defect": [{"place": "in the electrode's outer plane at interface 1", "new_bonds_angstrom": {"N88–Al297": 2.28, "N102–Al297": 2.03, "N106–Al297": 2.03, "N107–Al297": 2.08, "N116–Al297": 2.18, "O123–Al297": 1.84}, "atoms_with_a_hole": [{"atom": "Al297", "which": "added", "place": "in the electrode's outer plane at interface 1", "bonds_angstrom": {"O123": 1.839, "N102": 2.028, "N106": 2.034, "N107": 2.084, "N116": 2.181, "N88": 2.276}, "bader_charge": 2.54, "Al 2p binding energy from the Fermi level, eV": {"r²SCAN": 74.55, "LAK": 74.61, "PBEsol": 74.45}}, {"atom": "N88", "which": "bonded to the added Al", "place": "2.1 Å into the electrode from the electrode's outer plane at interface 1", "bonds_angstrom": {"Ti92": 2.075, "Ti87": 2.078, "Ti95": 2.115, "Ti91": 2.121, "Ti70": 2.166, "Al297": 2.276}, "bader_charge": -1.84, "N 1s shift, eV": {"r²SCAN": -0.32, "LAK": -0.34, "PBEsol": -0.29}, "parts_of_PBEsol's_shift_eV": {"initial_state": -0.32, "final_state": 0.03}, "N 1s binding energy from the Fermi level, eV": {"r²SCAN": 396.84, "LAK": 396.76, "PBEsol": 397.08}, "change_eV": {"r²SCAN": -0.31, "LAK": -0.32, "PBEsol": -0.3}, "parts_of_PBEsol's_change_eV": {"initial_state": -0.28, "final_state": -0.02}}, {"atom": "O123", "which": "bonded to the added Al", "place": "2.0 Å into the monoclinic HfO₂(010) from the electrode's outer plane at interface 1", "bonds_angstrom": {"Al297": 1.839, "Hf130": 2.04, "Hf135": 2.216}, "bond_angles_degrees": [104, 114, 138], "bader_charge": -1.47, "O 1s shift, eV": {"r²SCAN": -0.2, "LAK": -0.17, "PBEsol": -0.22}, "parts_of_PBEsol's_shift_eV": {"initial_state": -0.17, "final_state": -0.05}, "O 1s binding energy from the Fermi level, eV": {"r²SCAN": 530.68, "LAK": 530.72, "PBEsol": 530.69}, "its_gain_of_electrons_with_the_hole_in_r²SCAN": 0.0, "change_eV": {"r²SCAN": 0.27, "LAK": 0.28, "PBEsol": 0.25}, "parts_of_PBEsol's_change_eV": {"initial_state": -0.19, "final_state": 0.44}}], "near_atoms_angstrom": {"Al297": [0.0, 0.0, 0.0], "O123": [0.26, -0.01, 1.82], "N102": [1.95, -0.48, -0.29], "N106": [0.21, 2.01, -0.26], "N107": [-2.05, 0.27, -0.23], "N116": [-0.36, -2.14, -0.2], "N88": [-0.07, -0.1, -2.27], "Ti105": [2.33, 1.68, -0.14], "Ti119": [-2.33, -1.77, -0.03], "Ti111": [-1.89, 2.35, -0.13], "Ti91": [0.23, 2.0, -2.33], "Ti87": [1.96, -0.5, -2.33], "Ti114": [1.63, -2.68, -0.14], "Ti92": [-2.11, 0.28, -2.32], "Ti95": [-0.39, -2.19, -2.32], "Hf130": [-0.19, -1.79, 2.7], "O292": [-2.13, -2.01, 1.89]}, "PBEsol's initial-state changes of the near atoms' lines, with no hole, eV": {"O123 1s": -0.19, "N102 1s": -0.26, "N106 1s": -0.29, "N107 1s": -0.24, "N116 1s": -0.22, "N88 1s": -0.28, "Ti105 2p": 0.03, "Ti119 2p": 0.03, "Ti111 2p": 0.02, "Ti91 2p": 0.06, "Ti87 2p": 0.04, "Ti114 2p": -0.01, "Ti92 2p": 0.04, "Ti95 2p": 0.04, "Hf130 4f": -0.03, "O292 1s": -0.01}}], "agreement_of_the_functionals_on_the_changes": {"margin": 0.1, "all methods": {"on_each_atom's_sign": {"agree": 2, "disagree": 0}, "on_each_pair's_order": {"agree": 1, "disagree": 0}}, "LAK against r²SCAN": {"on_each_atom's_sign": {"agree": 2, "disagree": 0}, "on_each_pair's_order": {"agree": 1, "disagree": 0}, "mean_difference": 0.0, "mean_absolute_difference_as_percent_of_the_mean_size": 3.4, "mean_absolute_difference_in_changes_between_atoms_as_percent_of_their_mean_size": 3.4}, "PBEsol against r²SCAN": {"on_each_atom's_sign": {"agree": 2, "disagree": 0}, "on_each_pair's_order": {"agree": 1, "disagree": 0}, "mean_difference": -0.005, "mean_absolute_difference_as_percent_of_the_mean_size": 5.2, "mean_absolute_difference_in_changes_between_atoms_as_percent_of_their_mean_size": 5.2}}, "median minutes for one hole on 32 CPUs, with each functional starting from the last one's orbitals": {"PBEsol": 13.2, "r²SCAN": 9.7, "LAK": 18.5}, "run_times": ["single points of the ground state in VASP, in PBEsol, then r²SCAN, then LAK, 2 runs (296 atoms): 3,055 to 3,857 s each on 32 vCPUs (AMD EPYC).", "single points with a core hole in VASP, in PBEsol, then r²SCAN, then LAK, 9 runs (296 atoms): 1,467 to 5,111 s each on 32 vCPUs (AMD EPYC, Intel Xeon)."]}